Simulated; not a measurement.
{"material": "amorphous Ti₈₅Hf₁₅ oxide", "nominal_atomic_percent": {"Hf": 5.0, "O": 66.67, "Ti": 28.33}, "how_its_cells_were_made": "The learned potential PET-MAD-S 1.6 cooled 6 melts of about 99 atoms (starting temperature 2700 to 3600 K) at 59 to 79 K/ps, with its pressure corrected to DFT's, to 45% of their starting temperature, and then to 300 K in a few ps. VASP, in r²SCAN+rVV10 without spin, then relaxed each glass's atoms and volume at 0 K. Springs kept the hot anions from pairing. So fast a quench leaves more disorder than a real glass has, and the composition may really crystallise or unmix.", "cell": "Number 2 of 6. One cell's values scatter about the glass's.", "atoms_in_the_cell": {"Hf": 5, "O": 66, "Ti": 28}, "structure": {"method": "A learned potential's quench, last relaxed in r²SCAN+rVV10 by our DFT code.", "cubic_cell_side_angstrom": 10.384, "positions_angstrom": {"Hf": [[8.83, 7.86, 2.46], [1.68, 6.97, 2.92], [5.43, 6.24, 7.31], [4.3, 2.62, 7.93], [5.38, 6.4, 3.53]], "O": [[9.07, 5.24, 5.59], [8.55, 10.26, 8.57], [3.61, 6.54, 2.88], [5.31, 8.6, 3.73], [2.02, 8.06, 4.64], [0.28, 1.92, 8.64], [1.87, 4.04, 9.6], [9.97, 4.96, 8.75], [5.73, 4.53, 2.58], [7.2, 6.61, 2.45], [6.06, 9.4, 9.54], [5.15, 8.09, 1.27], [2.51, 3.29, 7.04], [7.76, 3.06, 1.23], [6.49, 1.17, 0.6], [8.24, 1.83, 3.81], [0.69, 9.95, 9.91], [5.15, 4.33, 7.68], [7.83, 3.62, 8.76], [1.63, 5.42, 1.4], [10.05, 6.42, 3.35], [9.88, 0.18, 6.0], [4.59, 9.64, 6.08], [5.97, 1.73, 8.74], [1.15, 5.37, 6.98], [8.92, 5.66, 0.59], [8.99, 7.24, 8.61], [5.43, 1.83, 3.68], [0.25, 7.9, 1.5], [4.37, 4.71, 4.67], [4.53, 7.93, 7.98], [9.25, 0.99, 0.96], [0.54, 3.29, 3.3], [4.0, 5.94, 10.23], [2.49, 8.57, 1.8], [1.83, 1.44, 1.17], [3.21, 3.37, 2.09], [8.01, 9.77, 2.67], [9.91, 3.08, 6.65], [3.67, 0.61, 8.51], [6.95, 3.67, 5.33], [7.48, 5.6, 7.3], [3.03, 0.19, 3.54], [8.21, 8.6, 0.44], [6.56, 4.85, 0.05], [7.77, 1.9, 6.8], [10.13, 9.02, 3.98], [5.93, 6.81, 5.45], [1.14, 6.89, 9.61], [7.17, 8.3, 7.0], [10.03, 7.66, 6.31], [4.93, 1.84, 6.16], [6.49, 6.91, 9.17], [7.19, 10.38, 5.13], [7.97, 7.88, 4.54], [3.53, 6.18, 6.54], [2.89, 2.47, 4.48], [4.47, 3.14, 10.07], [2.21, 0.05, 6.2], [10.29, 3.24, 0.75], [4.3, 0.23, 1.19], [1.66, 8.34, 7.45], [8.73, 4.28, 3.06], [0.13, 0.99, 3.22], [3.21, 8.78, 9.71], [1.64, 5.33, 4.41]], "Ti": [[1.46, 8.49, 0.17], [0.45, 1.32, 0.04], [6.13, 8.89, 5.37], [7.42, 4.84, 1.77], [0.94, 8.96, 5.63], [2.8, 4.83, 5.79], [3.28, 9.26, 7.72], [9.3, 1.16, 7.42], [4.44, 3.36, 3.42], [4.77, 7.59, 9.99], [0.84, 3.7, 7.86], [9.07, 0.1, 4.23], [7.96, 5.53, 9.28], [0.43, 6.79, 7.94], [0.31, 4.93, 0.24], [7.74, 8.62, 8.82], [4.1, 9.27, 2.33], [8.33, 7.02, 6.03], [7.79, 10.3, 0.94], [8.11, 3.86, 6.7], [1.8, 1.83, 2.98], [6.61, 1.87, 5.1], [6.59, 2.95, 10.06], [3.55, 0.76, 5.2], [10.2, 4.84, 4.18], [9.3, 2.56, 2.45], [5.03, 0.43, 9.9], [3.23, 4.38, 0.43]]}}, "density": {"method": "The volume that VASP's r²SCAN+rVV10 gave after the learned potential's quench.", "known_error": "It was 4% from the measured density (root mean square) in 45 oxide glasses and dense films.", "g_per_cm3": 4.88}, "thermal_conductivity": {"method": "Calculated by the harmonic theory of Allen and Feldman, in r²SCAN+rVV10 without spin, by our plane-wave PAW DFT code. That relaxed the cell's atoms again at its volume, to 0.003 eV/Å, and found its force constants by perturbation theory, at 500 eV and Γ. They were interpolated to 4×4×4 wavevectors, with the long-ranged forces of the Born charges. A mode's diffusivity sums its couplings to the others by the heat flux, and we gave that sum's delta function a Gaussian's standard deviation of 1.2 meV, which is four spacings of the lower half of the modes. The modes have Bose–Einstein statistics, and the structure is frozen at every temperature. Anharmonicity, the long free paths of sound waves, any electrons' heat and a film's interfaces are left out.", "known_error": "It usually reads low, and it failed its check on films. For about 55 bulk oxide glasses at room temperature, it gave a median 0.8 of the measured value, and 0.65 to 1.1 for eight in ten. About a quarter of those were measured as diffusivities, which we multiplied by our own heat capacities. For 19 oxide and nitride films the median was 0.8 too, but that range was 0.5 to 1.6, and it predicted the changes between one laboratory's films no better than assuming none. In–Zn and In–Ga–Zn oxides read 0.45 to 0.75, and no oxide of Hf or Zr could be checked. Other temperatures are nearly unchecked, and the cold values can be much lower still, as Si₃N₄'s was at 100 K.", "at_300_k_w_per_m_k": 1.14, "along_x_y_and_z_at_300_k_w_per_m_k": [1.2, 1.12, 1.1], "by_temperature_w_per_m_k": {"100 K": 0.497, "150 K": 0.745, "200 K": 0.925, "250 K": 1.05, "300 K": 1.14, "400 K": 1.26, "500 K": 1.32, "600 K": 1.36}}, "dielectric_response": {"method": "Perturbation theory in r²SCAN+rVV10 by our DFT code, on a shifted 2×2×2 mesh, with the ions' part from the harmonic modes at Γ. One soft mode can dominate that part in a cell.", "known_error": "These weren't themselves checked against measurements. In 356 oxide cells both constants were a median 2% above those of a method in VASP, whose static constant erred by about 25% against measured oxides. That one was 1.6 to 1.8 times too high for five of nine films with much La or Zr, and only 0.4 to 0.6 of the four highest measured constants, those of Nb₂O₅, SrTa₂O₆, LaLuO₃ and a bismuth borate.", "electronic_dielectric_constant": 5.5, "static_dielectric_constant": 30.9, "mean_born_charges_e": {"Hf": 5.58, "O": -2.64, "Ti": 5.23}}, "run_times": ["r²SCAN+rVV10 relaxation, perturbation theory with a field and Allen–Feldman sums in our DFT code (99 atoms): 671 s on 16 vCPUs (AMD EPYC)."]}